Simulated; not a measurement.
{"formula": "CsTl2MoCl6", "space_group": "P2_1/c", "property": "Bader charges", "method": {"name": "r²SCAN+U+rVV10 (U = 2.7 eV on Mo), with Bader's analysis of the density", "program": "our DFT code", "known_error": "In our tests on over 100 crystals, our DFT code's and VASP's mean charges of an element differed by 0.01 e in the median, and by about 0.3 e at most, in perchlorates, where our DFT code's match a calculation with all the electrons."}, "notes": ["A Bader charge is not an oxidation state: in a salt it's usually smaller, and in an alloy it also counts how the atoms share the space.", "Our own script averages the atoms' charges, and gives any maximum of the density on a bond between two like atoms of a non-metal or metalloid to those atoms.", "The values leave out spin–orbit coupling.", "The remaining notes are on the crystal's structure and ground state.", "r²SCAN+U+rVV10 can choose the wrong magnetic order, or give one to a crystal that really has none."], "caution": "The crystal's structure or ground state is in some doubt; see the notes after the results.", "values": {"mean_charges_e": {"Cs": 0.87, "Tl": 0.74, "Mo": 1.76, "Cl": -0.69}, "mean_basin_volumes_Å3": {"Cs": 38.5, "Tl": 31.8, "Mo": 14.1, "Cl": 31.0}}, "structure": {"cell": {"a": 7.049, "b": 8.542, "c": 11.782, "beta": 120.51}, "sites": [["Cs", "2a", 0, 0, 0], ["Tl", "4e", 0.2073, 0.0656, 0.742], ["Mo", "2d", 0.5, 0, 0.5], ["Cl", "4e", 0.1745, 0.1447, 0.4722], ["Cl", "4e", 0.2608, 0.7291, 0.8867], ["Cl", "4e", 0.4422, 0.1079, 0.29]], "relaxed_in": "r²SCAN+U+rVV10 (U = 2.7 eV on Mo)", "starting_structure": "a calculated one from the Alexandria database"}, "ground_state": {"method": "r²SCAN+U+rVV10", "program": "our DFT code", "energy_above_hull_meV_per_atom": 31, "magnetic_order": "ferromagnetic", "kind_of_order_is_decided_in_this_method": false}, "notes_on_the_results": {"notes": ["The remaining notes are on the crystal's structure and ground state.", "The magnetic order is undecided, since the lowest states are too close to rank with confidence. The spins lie 7.0 Å or more apart and hardly couple, so they would be paramagnetic at all but the lowest temperatures.", "The gap depends on the order: in r²SCAN+U+rVV10 and on the same k-points, another state, with opposed spins and no net moment, has a gap that is 0.25 eV wider.", "The gap in r²SCAN+U+rVV10 may be too narrow, but a U on Mo or W can also open a gap in a crystal that is really a metal."]}, "run_times": {"this_property": ["Our DFT code, r²SCAN+U+rVV10 single point with Bader charges (20 atoms, 72 k-points, spin-polarised): 68 s on 16 vCPUs (Intel Xeon)."]}}